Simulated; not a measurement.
{"formula": "Tl2SnAs2S6", "space_group": "P-3", "property": "Mössbauer parameters", "of": {"nucleus": "119Sn"}, "method": {"name": "r²SCAN+rVV10", "program": "dft", "known_error": "In our tests its isomer shifts missed 27 measured ones by 0.12 mm/s on average, and its splittings were typically a quarter off, and too large for tin(II)."}, "notes": ["The parameters are for atoms at rest. Velocities are for the γ ray of 23.87 keV. The splitting has the sign of eQVzz, for the excited level's tabulated quadrupole moment Q of −132 mb (Stone, IAEA, INDC(NDS)-0833, 2021).", "The isomer shift is against CaSnO₃ or SnO₂, from the density at the nucleus by a straight line that is fitted to the measured shifts of 27 sites. How well it ranks similar crystals hasn't been tested.", "Spin–orbit coupling is left out, which can move the gradients at and beside Tl and Sn. In our tests it moved some heavy elements' by next to nothing, and Bi's in Bi₂Se₃ by over half.", "The remaining notes are on the crystal's structure and ground state.", "The gap in r²SCAN+rVV10 is typically 20 to 30% too narrow, by our tests."], "values": {"sites": {"Sn": {"isomer_shift_mm_per_s": 1.27, "quadrupole_splitting_mm_per_s": 0.09, "Vzz_1e21_V_per_m2": -1.13, "asymmetry": 0, "Vzz_axis": "along c"}}}, "structure": {"cell": {"a": 6.685, "c": 7.155}, "sites": [["Tl", "2d", "1/3", "2/3", 0.3831], ["Sn", "1a", 0, 0, 0], ["As", "2d", "1/3", "2/3", 0.9253], ["S", "6g", 0.1203, 0.3347, 0.7679]], "relaxed_in": "r²SCAN+rVV10", "starting_structure": "a measured one from the Crystallography Open Database"}, "ground_state": {"method": "r²SCAN+rVV10", "program": "dft", "energy_above_hull_meV_per_atom": 0, "magnetic_order": "none"}, "notes_on_the_results": {"notes": ["By Löwdin's projections, Sn's valence shell holds 1.20 s and 1.98 p electrons, of which the p orbital along the axis of Vzz holds 0.66 electrons, and the two across it 0.66 each on average. These counts move charge from anions to cations, so they compare only between sites with like neighbours, and to about 0.03 electron. In our tests an imbalance of under 0.2 electron followed the gradient poorly. In a few test crystals an s electron was worth about +3.6 mm/s of shift, and a p electron −0.4."]}, "run_times": {"this_property": ["r²SCAN+rVV10 single point with electric field gradients (11 atoms, 150 k-points): 15 s on 4 vCPUs (AMD EPYC).", "r²SCAN+rVV10 single point (11 atoms, 150 k-points): 21 s on 4 vCPUs (AMD EPYC).", "Together these used 2.4 vCPU-minutes."]}}